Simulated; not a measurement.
{"formula": "AgBiP2Se6", "space_group": "R-3", "property": "an insulator's optical gap, which is its quasiparticle gap less the exciton's binding", "method": {"name": "G₀W₀ with the Wannier–Mott model, starting from the crystal as relaxed in r²SCAN+rVV10", "program": "dft", "as_run": ["Optical gap by G₀W₀, with the Wannier–Mott model in place of the Bethe–Salpeter equation, in the DFT code, from r²SCAN's states on its structure from r²SCAN+rVV10. Spin–orbit coupling, phonons and the ions' screening are left out."], "by_quantity": ["optical gap: G₀W₀ and the Wannier–Mott model, for the lowest exciton, which may be dark or indirect; with the binding by the Wannier–Mott model"], "in_general": "The lowest singlet exciton's binding energy is taken off G₀W₀'s gap from r²SCAN, which copper can make 1 eV too low. Spin–orbit coupling, phonons and the ions' screening are left out. The result missed 45 measured optical gaps above 3 eV by 0.4 eV on average, against HSE06's 0.8. It was 0.3 eV too high in d⁰ and f⁰ oxides under 5 eV, probably partly because our basis is incomplete, and averaged 0.3 too low above 5 eV. The DFT code calculates the quasiparticle levels and solves the equation. Our own scripts extrapolate both in k-points and basis, subtract the binding from the gap, and use the Wannier–Mott formula for an exciton that is too wide.", "caveats": ["No parameter was fitted to measurement, but r²SCAN is G₀W₀'s usual start here because it came nearest to measured gaps in tests, which may have included this crystal."]}, "notes": ["Optical gap by G₀W₀, with the Wannier–Mott model in place of the Bethe–Salpeter equation, in the DFT code, from r²SCAN's states on its structure from r²SCAN+rVV10. Spin–orbit coupling, phonons and the ions' screening are left out."], "structure": {"cell": {"a": 6.665, "c": 40.044}, "sites": [["Ag", "6c", 0, 0, 0.0932], ["Bi", "6c", 0, 0, 0.4125], ["P", "6c", 0, 0, 0.2223], ["P", "6c", 0, 0, 0.2789], ["Se", "18f", 0.0009, 0.3746, 0.6274], ["Se", "18f", 0.0113, 0.6475, 0.8716]], "relaxed_in": "r²SCAN+rVV10", "starting_structure": "a measured one from the Crystallography Open Database"}, "values": {"optical_gap_by_G₀W₀_and_the_Wannier–Mott_model_in_eV": "2.18 (with the binding by the Wannier–Mott model)", "energy_of_the_lowest_direct_exciton_by_G₀W₀_and_the_Wannier–Mott_model_in_eV": 2.21, "excess_of_the_least_direct_gap_over_the_band_gap_by_G₀W₀_before_the_exciton_in_eV": 0.04, "binding_energy_of_the_exciton_that_the_optical_gap_counts_in_eV": "0.04 (by the Wannier–Mott model)", "band_gap_by_G₀W₀_before_the_exciton_in_eV": 2.22, "is_found_to_have_a_dark_or_weak_lowest_exciton_with_no_bright_line_within_0.4_eV_(counted_as_no_if_its_brightness_isn't_calculated)": false}, "notes_on_the_results": {"notes": ["Band gap by G₀W₀: 2.22 eV, indirect, from a point near k = (0.03, 0.13, 0) to Γ. At their nearest, the two edges' k-points lie 0.17 Å⁻¹ apart. The least direct gap is 2.25 eV, at Γ. Here k is in the reciprocal axes of the conventional cell.", "The bands' curvature at r²SCAN's least direct gap suggests an exciton with a radius of 20 Å, too wide for the equation's k-meshes, so the equation wasn't tried. The Wannier–Mott model stands in, with r²SCAN's masses and an electronic permittivity of 9.02 by perturbation theory. It gives a binding energy of 0.04 eV. The exciton's brightness isn't calculated.", "Optical gap: 2.18 eV, with a numerical error of about 0.06 eV. The binding energy is taken off the band gap, which lies a little under the least direct one."], "on_the_method": {"caveats": ["The bands' curvature at r²SCAN's least direct gap suggests an exciton with a radius of 20 Å, too wide for the equation's k-meshes, so the equation wasn't tried. The Wannier–Mott model stands in, with r²SCAN's masses and an electronic permittivity of 9.02 by perturbation theory. It gives a binding energy of 0.04 eV."], "uncertainty_of_the_calculation": {"optical gap": "0.06 eV"}}}, "run_times": {"this_calculation": ["G₀W₀@r²SCAN quasiparticle energies with their ground state, 3 runs (20 atoms): from 18 s (1 k-point, 1,306 bands, 100 eV screening cutoff) to 35 s (4 k-points, 1,306 bands, 100 eV screening cutoff) on 4 vCPUs (AMD EPYC), summing to 82 s.", "G₀W₀@r²SCAN quasiparticle energies with their ground state, 2 runs (20 atoms): 47 s (16 k-points, 1,306 bands, 100 eV screening cutoff) and 55 s (1 k-point, 5,036 bands, 260 eV screening cutoff) on 60 vCPUs (AMD EPYC).", "G₀W₀@r²SCAN quasiparticle energies with their ground state (20 atoms, 1 k-point, 2,619 bands, 165 eV screening cutoff): 17 s on 16 vCPUs (AMD EPYC).", "r²SCAN+rVV10 single point with band energies (20 atoms, 25 k-points, bands at 2 k-points): 8 s on 4 vCPUs (AMD EPYC).", "r²SCAN single point (20 atoms, 25 k-points): 11 s on 4 vCPUs (AMD EPYC).", "r²SCAN single point (20 atoms, 98 k-points): 10 s on 16 vCPUs (AMD EPYC).", "r²SCAN single point with band energies, 4 runs (20 atoms): from 8 s (25 k-points, bands at 19 k-points) to 16 s (98 k-points, bands at 53 k-points) on 16 vCPUs, summing to 43 s.", "r²SCAN single point with band energies (20 atoms, 25 k-points, bands at 2 k-points): 8 s on 4 vCPUs (AMD EPYC).", "r²SCAN DFPT permittivity and Born charges with their ground state (20 atoms, 49 k-points, 480-point k-mesh for the field's response in a reduced basis): 11 min on 32 vCPUs (AMD EPYC).", "r²SCAN+SOC single point with band energies (20 atoms, 25 k-points, with a search for the band edges over many further k-points): 20 s on 16 vCPUs (AMD EPYC).", "Together these used 8.3 vCPU-hours."]}}